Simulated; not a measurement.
{"property": "core-level binding energies and their shifts (XPS)", "surface": "amorphous Si₃N₄ with 4.3 F and 4.3 NH per nm²", "species": "CO (carbon monoxide), after a reaction on the surface. Its C is bonded to 1 N and 1 Si of the surface. It has gone into one of the slab's bonds. Within the slab 1 Si–N bond opened.", "structure_from": "r²SCAN+rVV10 in our DFT code relaxed it, after a search with a learned potential. That search was for the whole adsorbate and met this product on the way, so other products may lie lower, and the barrier to it wasn't calculated. In that functional it lies at -0.55 eV from the clean slab and the free adsorbate.", "slab": "The slab was cut from a glass that learned NEP potentials quenched from the melt, and that r²SCAN+rVV10 relaxed to zero stress. Its lower part is held, and the cut bonds there are capped with H. The learned PET-MAD-S 1.6 annealed both the glass and the slab's top, and r²SCAN+rVV10 then chose among several forms. Here its cell has 31 Si, 41 N, 18 H, 5 F, C and O in all, on 1.16 nm², which makes 0.86 of the added species per nm². This is one patch of 1.2 nm² of one glass, whose sites differ from each other and from other patches'. Its top has tetrahedra that share an edge, which may be unusually reactive. The clean face is metastable, as a rearranged form of a slab of 95 atoms lies about 1.7 eV lower in r²SCAN+rVV10.", "definition": "A binding energy is the energy that takes one electron out of that atom's core shell, with the other electrons relaxed and the nuclei held, as in the main line of an X-ray photoelectron spectrum (XPS). It counts from the clean face's vacuum level, with the substrate's own lines held where they are on the clean face, as spectra are aligned in practice. A measured spectrum counts from the sample's Fermi level, and so lies several eV lower, so it's the distances between the lines here, the substrate's included, that compare with one. A shift is this line less the other, so that a positive one is a higher binding energy. Its initial-state part is the change in the depth of the shell's Kohn–Sham level without a hole, and its final-state part is the rest, which is negative where the hole is better screened. Satellites, multiplets and vibrations are left out.", "method": "Plane-wave PAW DFT in VASP 6.6.1, in r²SCAN, HSE06 and PBEsol, all on that one structure, with a cutoff of 450 eV, real-space projectors, Gaussian smearing of 0.05 eV, the Γ point, and the Coulomb kernel cut off across the vacuum. The PAW files are Si_GW, N_GW, H, F, C and O. Each energy is the difference of two self-consistent total energies, with and without the hole (ΔSCF). The hole is spherical and has no spin, and the rest of the core is frozen. The runs have no spin. The electron leaves the slab. Our own classical correction turns the thin slab, with a hole in every cell, into a thick solid with one hole. It treats the hole as a charge in a layered dielectric (after Komsa and Pasquarello, Phys. Rev. Lett. 110, 095505, 2013), whose permittivity is the slab's own answer to a field in r²SCAN. With a hole the bands' fillings are held, with few or no empty bands, so VASP's warnings of too few bands and of their order are expected. The energy is minimised until a step gains under 3 meV, or for at most 16 steps (twice, if those still gain over 30), in PBEsol from the ground state's orbitals, and then in each other functional from the last one's. That aims at the state which grows out of the ground state, though where the hole pulls an empty level down, electrons can drift into it. Charges are Bader's, from critic2, and count the hole's own. They're only a rough guide to a shift, since a hole makes its atom's basin swell, and the border between two atoms of one element moves easily. So a species' gain of Bader electrons overstates what the hole draws from the slab, most of all where its atom is bonded to the surface. A bond here is a distance within about 0.4 Å of the sum of two covalent radii.", "scale": "The calculation gives only differences, so each functional is made to match one measured line of each element, which no shift depends on: C 1s at 290.84 eV in CH4 gas (as given by Wang and Chong, 2025); O 1s at 539.9 eV in H2O gas (as given by Ozaki et al., 2016); Si 2p3/2 at 107.1 eV in SiH4 gas (our estimate from the 107.3 eV that Ozaki et al., 2016 give for Si 2p, which we take for the doublet's centre); N 1s at 405.52 eV in NH3 gas (as given by Jana and Herbert, 2023).", "known_errors": "Our lab check was on OH, water and small molecules on oxides, half of them on TiO₂. r²SCAN missed 14 measured shifts between two lines of one element in one sample by 0.30 eV on average, or 11% of their mean size (HSE06 by 0.31 eV and PBEsol by 0.29 eV), and by 1.1 at most, and had the right sign in 14 of the 14 of 0.2 eV or more. It missed 4 distances between lines of unlike elements by 0.34 eV on average, or 0.16% (HSE06 by 0.26 eV and PBEsol by 0.53 eV), and by 0.5 at most. That met our own marks. It had no case like this one, with such a species on this sort of substrate, so these values' errors may be larger. On the molecules by which we chose the PAW files, r²SCAN's shifts differed on average from those of all-electron PySCF, whose whole core relaxes, by 0.05 eV for C (1%; 10 molecules; 0.03 eV in the final-state part alone), 0.03 eV for O (2%; 8 molecules; 0.05 eV in the final-state part alone), 0.18 eV for Si (7%; 6 molecules; 0.11 eV in the final-state part alone) and 0.04 eV for N (1%; 8 molecules; 0.02 eV in the final-state part alone). In tests on a few insulators and semiconductors, a line moved by 0.03 eV on average and 0.16 at most with the holes twice as far apart, at the same coverage (21 holes, in PBEsol); by 0.03 eV on average and 0.10 at most with a thicker slab (9 holes, in PBEsol); by 0.01 eV on average and 0.08 at most with a finer k-mesh (15 holes, in PBEsol); by 0.03 eV on average and 0.13 at most with a cutoff of 600 eV and exact projectors (9 holes, in r²SCAN). Between our thin slabs of one compound, the distance of the substrate's own lines from each other varies by up to about 0.4 eV (0.7 in SrTiO₃). No shift of a surface species from a free molecule was checked against measurements, and such a one also has the error of the face's vacuum level. The lines are for this coverage, and include the field of the species in the other cells. In three PBEsol tests outside metals, a quarter of the coverage moved a line by 0.14 to 0.37 eV, or 14 to 27% of the species' change to the vacuum level. A line also depends on its structure: bonds 0.02 Å shorter moved one molecule's Hf 4f by 0.22 eV.", "substrate": {"about": "Its own lines are of a hole on one atom near the clean slab's middle, which is only 5 Å under its outermost atoms, moved by their initial-state shifts to the mean of that element's atoms there.", "binding_energy_eV": {"Si 2p3/2": {"r²SCAN": 107.01, "HSE06": 107.09, "PBEsol": 106.86}, "N 1s": {"r²SCAN": 402.81, "HSE06": 402.91, "PBEsol": 402.93}}, "standard_deviation_of_those_atoms'_levels_in_r²SCAN_eV": {"Si": 0.25, "N": 0.38}, "electronic_permittivity_in_the_slab's_middle_in_r²SCAN": 4.1, "change_of_the_vacuum_level_from_the_clean_face's_in_r²SCAN_eV": 0.54}, "lines": [{"line": "C 1s", "atom": "C1", "which_is": "C in CO, bonded to O, and to N and Si of the surface", "atoms_like_it_with_itself": 1, "bond_lengths_ang": {"O": [1.22], "surface N": [1.38], "surface Si": [1.9]}, "height_over_the_clean_face's_outermost_heavy_atom_ang": -0.3, "doubt": "Its energy was slow to settle, probably as electrons drifted into a level that the hole pulls down. So every functional's value may include some or all of that transfer, and a measured line may be split, or lie higher. ", "binding_energy_eV": {"r²SCAN": 291.82, "HSE06": 292.07, "PBEsol": 291.8}, "shifts": [{"from": "free CO's C bonded to O", "eV": {"r²SCAN": -4.52, "HSE06": -4.45, "PBEsol": -4.59}, "initial-state_part_in_r²SCAN_eV": -0.61, "final-state_part_in_r²SCAN_eV": -3.91}], "in_r²SCAN": {"bader_charge_without_and_with_the_hole_e": [0.84, 0.02], "species'_gain_of_bader_electrons_with_the_hole": 1.02, "correction_for_the_hole's_images_already_included_eV": 2.4}}, {"line": "O 1s", "atom": "O2", "which_is": "O in CO, bonded to C", "atoms_like_it_with_itself": 1, "bond_lengths_ang": {"C": [1.22]}, "height_over_the_clean_face's_outermost_heavy_atom_ang": 0.6, "binding_energy_eV": {"r²SCAN": 535.91, "HSE06": 535.9, "PBEsol": 536.0}, "shifts": [{"from": "free CO's O bonded to C", "eV": {"r²SCAN": -6.74, "HSE06": -6.7, "PBEsol": -6.75}, "initial-state_part_in_r²SCAN_eV": -3.49, "final-state_part_in_r²SCAN_eV": -3.25}], "in_r²SCAN": {"bader_charge_without_and_with_the_hole_e": [-1.18, -0.68], "species'_gain_of_bader_electrons_with_the_hole": 0.48, "correction_for_the_hole's_images_already_included_eV": 2.47}}, {"line": "Si 2p3/2", "atom": "Si3", "which_is": "surface Si bonded to 3 N, and to C of the species", "atoms_like_it_with_itself": 1, "bond_lengths_ang": {"N": [1.7, 1.72, 1.72], "species C": [1.9]}, "height_over_the_clean_face's_outermost_heavy_atom_ang": -2.2, "binding_energy_eV": {"r²SCAN": 106.35, "HSE06": 106.45, "PBEsol": 106.24}, "shifts": [{"from": "the substrate's own line", "eV": {"r²SCAN": -0.66, "HSE06": -0.64, "PBEsol": -0.62}, "initial-state_part_in_r²SCAN_eV": -0.71, "final-state_part_in_r²SCAN_eV": 0.05}], "in_r²SCAN": {"bader_charge_without_and_with_the_hole_e": [3.0, 2.67], "correction_for_the_hole's_images_already_included_eV": 2.19}}, {"line": "N 1s", "atom": "N4", "which_is": "surface N bonded to H and Si, and to C of the species", "atoms_like_it_with_itself": 1, "bond_lengths_ang": {"H": [1.01], "Si": [1.74], "species C": [1.38]}, "height_over_the_clean_face's_outermost_heavy_atom_ang": -0.2, "binding_energy_eV": {"r²SCAN": 403.92, "HSE06": 403.96, "PBEsol": 403.99}, "shifts": [{"from": "the substrate's own line", "eV": {"r²SCAN": 1.1, "HSE06": 1.05, "PBEsol": 1.05}, "initial-state_part_in_r²SCAN_eV": 0.62, "final-state_part_in_r²SCAN_eV": 0.48}], "in_r²SCAN": {"bader_charge_without_and_with_the_hole_e": [-1.61, -1.36], "correction_for_the_hole's_images_already_included_eV": 2.41}}], "agreement_of_the_functionals": {"shifts_whose_sign_they_agree_on": 4, "shifts_whose_sign_they_disagree_on": 0, "their_mean_span": "0.07 eV, or 2% of the shifts' mean size"}, "clean_face's_top_atoms'_binding_energies_in_r²SCAN_eV": ["N bonded to H and 2 Si, 1.8 Å deep: 403.38", "Si bonded to F and 3 N, 2.2 Å deep: 107.42", "Si bonded to F and 3 N, 1.5 Å deep: 107.99", "Si bonded to 4 N, 3.0 Å deep: 107.02", "N bonded to 3 Si, 3.1 Å deep: 402.11", "N bonded to 3 Si, 2.1 Å deep: 403.18"], "structure": {"about": "In Å, with z along the outward normal. The atoms with lines are numbered, and the rest of the species and the slab's nearest atoms follow.", "cell_ang": [[10.728, 0.0, 0.0], [0.593, 10.854, 0.0], [0.0, 0.0, 20.0]], "atoms": ["C1 0.00 0.00 0.00", "O2 -0.68 -0.46 0.90", "Si3 -0.46 0.18 -1.83", "N4 1.29 0.46 0.12", "H 1.74 0.38 1.03", "N -2.12 0.52 -1.98", "N 0.13 -1.25 -2.60", "N 0.66 1.36 -2.39", "Si 2.00 1.05 -1.36", "N 2.77 2.57 -1.01", "Si -3.10 -0.84 -1.81", "N 2.80 -0.31 -2.19", "Si 1.72 -1.24 -3.21", "Si -2.54 2.00 -2.81", "Si -0.95 -2.57 -2.86", "N -1.27 2.12 -3.98", "Si 0.18 2.75 -3.35", "N -2.26 -2.31 -1.79", "H -2.22 -2.83 -0.92"]}, "run_times": ["the ground state of a slab in VASP, in PBEsol and then r²SCAN and then HSE06, with its answer to a field (97 atoms): 487 s on 16 vCPUs (AMD EPYC).", "a core hole of a slab in VASP, in PBEsol and then r²SCAN and then HSE06, 4 runs (97 atoms): 302 to 316 s each on 16 vCPUs (AMD EPYC, Intel Xeon)."]}